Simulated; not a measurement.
{"formula": "La8In3Ga", "space_group": "Cmc2_1", "property": "electric field gradients and quadrupole couplings", "method": {"name": "r²SCAN", "program": "dft", "known_error": "In our tests on 74 crystals, 83 quadrupole couplings of various elements lay typically 10% from the measured ones, and within 25% four times in five, though small ones can be far off."}, "notes": ["The gradients are for atoms at rest. Vzz is the tensor's principal value of largest size. A coupling is the size of eQVzz/h, for the isotope's tabulated quadrupole moment Q (Stone, IAEA, INDC(NDS)-0833, 2021). A site's number counts its element's sites in the structure's order.", "Spin–orbit coupling is left out, which can move the gradients at and beside In. In our tests it moved some heavy elements' by next to nothing, and Bi's in Bi₂Se₃ by over half."], "caution": "Some of these results are doubtful; see the notes after them.", "structure": {"cell": {"a": 11.062, "b": 19.822, "c": 7.054}, "sites": [["La", "4a", 0, 0.0168, 0], ["La", "4a", 0, 0.1709, 0.2561], ["La", "4a", 0, 0.3348, 0.8101], ["La", "4a", 0, 0.4717, 0.4949], ["La", "8b", 0.2286, 0.2743, 0.4928], ["La", "8b", 0.2461, 0.413, 0.2207], ["In", "4a", 0, 0.1713, 0.753], ["In", "8b", 0.2468, 0.0778, 0.2381], ["Ga", "4a", 0, 0.3299, 0.2779]], "relaxed_in": "r²SCAN", "starting_structure": "a guess, made by putting other elements into another crystal's structure, and relaxing or resizing it with learned potentials"}, "values": {"sites": {"La1": {"Vzz_1e21_V_per_m2": -5.58, "asymmetry": 0.91, "isotope": "139La", "quadrupole_coupling_size_MHz": 27.8, "highest_NQR_line_MHz": 5.43}, "La2": {"Vzz_1e21_V_per_m2": -8.87, "asymmetry": 0.23, "isotope": "139La", "quadrupole_coupling_size_MHz": 44.2, "highest_NQR_line_MHz": 9.42}, "La3": {"Vzz_1e21_V_per_m2": 1.92, "asymmetry": 0.71, "isotope": "139La", "quadrupole_coupling_size_MHz": 9.57, "highest_NQR_line_MHz": 1.94}, "La4": {"Vzz_1e21_V_per_m2": 6.33, "asymmetry": 0.29, "isotope": "139La", "quadrupole_coupling_size_MHz": 31.5, "highest_NQR_line_MHz": 6.7}, "La5": {"Vzz_1e21_V_per_m2": -5.93, "asymmetry": 0.99, "isotope": "139La", "quadrupole_coupling_size_MHz": 29.5, "highest_NQR_line_MHz": 5.67}, "La6": {"Vzz_1e21_V_per_m2": -6.32, "asymmetry": 0.6, "isotope": "139La", "quadrupole_coupling_size_MHz": 31.5, "highest_NQR_line_MHz": 6.49}, "In1": {"Vzz_1e21_V_per_m2": 1.19, "asymmetry": 0.47, "isotope": "115In", "quadrupole_coupling_size_MHz": 22.2, "highest_NQR_line_MHz": 3.62}, "In2": {"Vzz_1e21_V_per_m2": -4.03, "asymmetry": 0.41, "isotope": "115In", "quadrupole_coupling_size_MHz": 75.2, "highest_NQR_line_MHz": 12.4}, "Ga": {"Vzz_1e21_V_per_m2": 3.81, "asymmetry": 0.47, "Vzz_axis": "towards a neighbouring La", "isotope": "69Ga", "quadrupole_coupling_size_MHz": 15.8, "highest_NQR_line_MHz": 8.17}}}, "ground_state": {"method": "r²SCAN", "program": "dft", "energy_above_hull_meV_per_atom": 7, "magnetic_order": "none"}, "notes_on_the_results": {"notes": ["By Löwdin's projections, Ga's p orbital along the axis of Vzz holds 0.75 electrons, and the two across it 0.79 each on average. These counts move charge from anions to cations, so they compare only between sites with like neighbours, and to about 0.03 electron. In our tests an imbalance of under 0.2 electron followed the gradient poorly.", "At La1, La2, La3, La4, La5, La6, In1 and In2, a coarser mesh of k-points may change the gradient by up to a quarter, or by 0.04 × 10²¹ V/m² where it is small.", "Where the asymmetry is near 1, Vzz's sign and axis say little."]}, "run_times": {"this_property": ["r²SCAN single point with electric field gradients, 2 runs (24 atoms): 23 s (120 k-points) and 46 s (240 k-points) on 16 vCPUs (AMD EPYC).", "r²SCAN single point (24 atoms, 120 k-points): 42 s on 16 vCPUs (AMD EPYC).", "Together these used 30 vCPU-minutes."]}}